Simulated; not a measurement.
{"formula": "CsGdP4O12", "space_group": "P2_1/c", "property": "lattice thermal conductivity", "of": {"temperature_K": 600}, "method": {"name": "the phonons' Boltzmann equation with three-phonon, four-phonon and isotope scattering but none by spins, and wave-like tunnelling between branches, on forces from r²SCAN", "program": "The DFT code, phono3py 4.13 and FourPhonon 1.3, with our own scripts for the force constants", "known_error": "In our test of r²SCAN near 300 K on 44 crystals that are bonded in three dimensions, it lay typically 13% above single crystals' measured values and 50% above polycrystals', and one in ten was off by a factor of 2. None of those was a metal or a magnet, or held hydrogen."}, "notes": ["The conductivity is a mean over directions, for the perfect lattice as it is at 0 K, whether or not that survives to this temperature.", "The force constants were fitted to the forces in 70 randomly displaced supercells, with Born charges found by perturbation theory with PBEsol, on the crystal as relaxed in that.", "The forces are those of the ferromagnetic state that was calculated, at 0 K. Heat that the spins carry is left out, and so is their scattering of phonons. That scattering would lower the lattice's part, above all where the spins are disordered. In our test at 300 K, MnF₂, MnO and MnTe, and NiO and Fe₂O₃ with a U, came out at 0.7 to 1.4 times their measured conductivities, but Cr₂O₃ at 3.4 times.", "The strongest bonds set the cubic forces' share, which says little of a loosely held atom.", "The carriers' medians are weighted by the heat that each mode carries, and that of the free path needn't be the product of the other two. These medians follow whichever modes still carry the heat, so more scattering can raise them.", "Branches are counted from the lowest at each wavevector.", "The phonons' mesh has 45 wavevectors, and a listed mode's share of the heat is that of all its equivalent wavevectors together. The modes nearest Γ also stand for the longer waves that the mesh misses, so their shares, and those of the lowest frequencies, depend on the mesh. The four-phonon rates are sampled at random, so the lifetime and share of a mode that is scattered mostly that way can be far off.", "Tunnelling between branches is in the conductivity, and is left out of the shares of the heat and of the medians.", "The heat capacity and the diffusivity too are the vibrations' alone.", "Wavevectors q are in the reciprocal axes of the conventional cell.", "The remaining notes are on the crystal's structure and ground state.", "The gap in r²SCAN is typically 20 to 30% too narrow, by our tests.", "r²SCAN can choose the wrong magnetic order, or give one to a crystal that really has none."], "caution": "The crystal's structure or ground state is in some doubt; see the notes after the results.", "values": {"conductivity_W_per_m_K": 0.88, "conductivity_by_axis_W_per_m_K": {"a": 0.78, "b": 0.87, "c": 1.1}, "principal_conductivities_W_per_m_K": [0.65, 0.87, 1.1], "isotopically_pure_conductivity_W_per_m_K": 0.89, "conductivity_in_100_nm_grains_W_per_m_K": 0.85, "conductivity_by_axis_within_one_100_nm_grain_W_per_m_K": {"a": 0.76, "b": 0.82, "c": 1.1}, "frequency_below_which_heat_is_carried_in_100_nm_grains_cm-1": {"50%": 56, "90%": 784}, "percent_of_heat_by_the_lowest_three_branches_in_100_nm_grains": 45, "lattice_thermal_diffusivity_mm2_per_s": 0.35, "isochoric_heat_capacity_MJ_per_m3_K": 2.55, "heat_carriers": {"median_free_path_nm": 4.7, "median_speed_km_per_s": 1.9, "median_lifetime_ps": 2.8, "percent_of_heat_capacity_that_carries_half_the_heat": 0.55}, "frequency_below_which_heat_is_carried_cm-1": {"50%": 47, "90%": 582}, "percent_of_heat_by_frequency_cm-1": {"0 to 100": 70, "100 to 200": 8, "200 to 300": 3, "300 to 400": 2, "400 to 500": 3, "500 to 600": 4, "600 to 700": 0, "700 to 800": 1, "800 to 900": 3, "900 to 1000": 3, "over 1000": 3}, "percent_of_heat_by_branch": {"1": 23, "2": 19, "3": 7, "4": 0, "5": 3, "6": 1, "7 to 216": 47}, "modes_that_carry_the_most_heat": [{"branch": 2, "at": "q = (0, 1/5, 0)", "equivalent_wavevectors": 2, "frequency_cm-1": 28, "speed_km_per_s": 3.5, "lifetime_ps": 8.0, "percent_of_heat": 6.0}, {"branch": 3, "at": "q = (0, 1/5, 0)", "equivalent_wavevectors": 2, "frequency_cm-1": 36, "speed_km_per_s": 3.7, "lifetime_ps": 7.0, "percent_of_heat": 5.9}, {"branch": 1, "at": "q = (1/3, 0, −1/3)", "equivalent_wavevectors": 2, "frequency_cm-1": 31, "speed_km_per_s": 2.5, "lifetime_ps": 6.4, "percent_of_heat": 4.2}, {"branch": 1, "at": "q = (0, 0, 1/3)", "equivalent_wavevectors": 2, "frequency_cm-1": 28, "speed_km_per_s": 2.3, "lifetime_ps": 7.7, "percent_of_heat": 4.1}, {"branch": 1, "at": "q = (0, 1/5, 0)", "equivalent_wavevectors": 2, "frequency_cm-1": 20, "speed_km_per_s": 2.5, "lifetime_ps": 10, "percent_of_heat": 3.9}, {"branch": 2, "at": "q = (1/3, 1/5, −1/3)", "equivalent_wavevectors": 4, "frequency_cm-1": 37, "speed_km_per_s": 2.2, "lifetime_ps": 4.3, "percent_of_heat": 3.3}, {"branch": 1, "at": "q = (1/3, 1/5, −1/3)", "equivalent_wavevectors": 4, "frequency_cm-1": 33, "speed_km_per_s": 1.9, "lifetime_ps": 5.4, "percent_of_heat": 3.2}, {"branch": 2, "at": "q = (0, 1/5, 1/3)", "equivalent_wavevectors": 4, "frequency_cm-1": 38, "speed_km_per_s": 2.1, "lifetime_ps": 3.9, "percent_of_heat": 2.7}], "heat_capacity_weighted_anharmonic_linewidth_percent_of_frequency": 4.0, "that_linewidth_without_four_phonon_scattering_percent": 2.6, "cubic_forces_at_classical_thermal_displacements_percent_of_harmonic": 19, "four_phonon_percent_of_heat_carrying_phonons_scattering": 28, "tunnelling_percent_of_conductivity": 57}, "structure": {"cell": {"a": 10.361, "b": 8.957, "c": 12.936, "beta": 123.73}, "sites": [["Cs", "4e", 0.222, 0.0635, 0.0407], ["Gd", "4e", 0.3167, 0.7266, 0.8189], ["P", "4e", 0.0311, 0.0279, 0.2862], ["P", "4e", 0.1994, 0.6071, 0.0266], ["P", "4e", 0.3273, 0.174, 0.3676], ["P", "4e", 0.3876, 0.0926, 0.7422], ["O", "4e", 0.0426, 0.5434, 0.9055], ["O", "4e", 0.0775, 0.583, 0.7263], ["O", "4e", 0.125, 0.5963, 0.2937], ["O", "4e", 0.1599, 0.1581, 0.3478], ["O", "4e", 0.1618, 0.7095, 0.0971], ["O", "4e", 0.2678, 0.0485, 0.5998], ["O", "4e", 0.2797, 0.207, 0.7582], ["O", "4e", 0.2985, 0.665, 0.9856], ["O", "4e", 0.3721, 0.0324, 0.3355], ["O", "4e", 0.4232, 0.5396, 0.3235], ["O", "4e", 0.4305, 0.2454, 0.4909], ["O", "4e", 0.4816, 0.6778, 0.7455]], "relaxed_in": "r²SCAN", "starting_structure": "a measured one from the Crystallography Open Database"}, "ground_state": {"method": "r²SCAN", "program": "dft", "energy_above_hull_meV_per_atom": 0, "magnetic_order": "ferromagnetic", "kind_of_order_is_decided_in_this_method": false}, "notes_on_the_results": {"notes": ["The direction of the lowest principal value lies 3° from the normal to b and c.", "The conductivity would be 20% higher without four-phonon scattering, and unchanged in the relaxation-time approximation.", "Our own correction for the longest sound waves, which phono3py's mesh samples poorly, gives 8% of the conductivity.", "The grains' walls are taken to scatter every phonon. The conductivity in grains includes 0.50 W/(m K) of tunnelling, which was calculated again with the walls' scattering added to the modes' widths. The values by axis within one grain include tunnelling.", "Tunnelling isn't calculated again for the mean values without four-phonon scattering and with one isotope of each element, but is held at 0.50 W/(m K).", "By the fitted force constants, the lowest optical mode at Γ is 45 cm⁻¹, with 92% of its kinetic energy on Cs; and the lowest mode of the waves that double the cell, at q = (0, 0, 1/2), is 37 cm⁻¹, with 61% of its kinetic energy on Cs, 16% on O and 13% on Gd. Under 40 cm⁻¹ the fit can be off by tens of cm⁻¹, and can hide a weak instability. A mode can be low because its atoms are heavy, so these shares needn't show which atom is held most loosely.", "A separate calculation of its harmonic spectrum, by frozen waves, found no imaginary mode at its own wavevectors.", "The remaining notes are on the crystal's structure and ground state.", "The magnetic order is undecided, since the lowest states are too close to rank with confidence."]}, "run_times": {"this_property": ["Drawing of randomly displaced supercells: 21 s on 4 vCPUs (Intel Xeon).", "r²SCAN single point, 74 runs (spin-polarised): from 24 s (216 atoms, 1 k-point) to 9.6 min (360 atoms, 4 k-points) on 16 vCPUs, summing to 2.7 h.", "PBEsol single point, 2 runs (72 atoms, spin-polarised): 32 s (12 k-points) and 32 s (48 k-points) on 16 vCPUs.", "PBEsol relaxation (72 atoms, 12 k-points, spin-polarised, 8 steps): 38 s on 16 vCPUs (Intel Xeon).", "PBEsol single point with band energies, 2 runs (72 atoms, 48 k-points, spin-polarised): 62 s (bands at 50 k-points) and 94 s (bands at 45 k-points) on 16 vCPUs.", "PBEsol DFPT permittivity and Born charges with their ground state (72 atoms, 12 k-points, further k-points of its own for the field's response, spin-polarised): 4.8 min on 16 vCPUs (Intel Xeon).", "phono3py and FourPhonon, phonon Boltzmann transport with three-phonon scattering and randomly sampled four-phonon processes, after a fit of force constants to given forces (72 atoms, 45 three-phonon q-points): 57 min on 32 vCPUs (AMD EPYC).", "Together these used 77 vCPU-hours."]}}